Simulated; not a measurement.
{"formula": "LaYTe3", "space_group": "Cmcm", "property": "point defect", "of": {"defect": "N on Te's site", "site": ["Te", "4c", 0, 0.9134, 0.25]}, "method": {"name": "HSE06 supercell at one k-point, with the atoms held where r²SCAN+rVV10 left them after a search in PBEsol, and corrected for its size", "program": "VASP 6.6.1, with our DFT code for the band gap and the permittivities, and pydefect 0.10.1 for the correction"}, "notes": ["Charges from +1 to −1 were calculated, in a supercell of 50 atoms whose images lie 10.9 Å apart. There, at one mean-value k-point, away from Γ, VASP relaxed eleven defect structures with PBEsol, and then, with r²SCAN+rVV10, the best at each charge that the defect held. A relaxation stops, often at its first step in the second functional, once it is predicted to gain under 4 meV more in the first or 8 meV in the second, and that gain is counted. One that runs out of steps may have up to 50 meV left. The size correction (after Kumagai and Oba) uses a static permittivity of 17 to 20 by axis. Of two sites it is on the one that is lowest at a charge of −1, by 0.72 eV in PBEsol. Its other charges were started only there, and on another site its levels may differ.", "Only the nearest neighbours are listed, so longer bonds may be left out.", "A shallow level's depth isn't the hybrid's own, since the model takes its mass and permittivity from the study in r²SCAN.", "The remaining notes are on the crystal's structure and ground state.", "With spin–orbit coupling a gap in r²SCAN+rVV10 is usually too narrow, so it needn't be nearer the real one than the gap without."], "caution": "Some of these results are doubtful; see the notes after them.", "values": {"host_band_gap_eV": 0.57, "stable_charges": [0, -1], "transition_levels": [{"charges": "0/-1", "above_valence_band_eV": 0.02, "below_conduction_band_eV": 0.55, "kind": "shallow acceptor"}]}, "structure": {"cell": {"a": 4.362, "b": 14.216, "c": 10.85}, "sites": [["La", "4c", 0, 0.25, 0.25], ["Y", "4a", 0, 0, 0], ["Te", "4c", 0, 0.9134, 0.25], ["Te", "8f", 0, 0.3549, 0.562]], "relaxed_in": "r²SCAN+rVV10", "starting_structure": "a calculated one from the Alexandria database"}, "ground_state": {"method": "r²SCAN+rVV10", "program": "our DFT code", "energy_above_hull_meV_per_atom": 5, "magnetic_order": "none"}, "notes_on_the_results": {"notes": ["VASP then ran HSE06 on two of the defect's structures and on the perfect cell, with the atoms held. Those are the states that were stable in r²SCAN or might become so, and the hybrid hasn't tested any other charge. The valence-band top is the perfect cell's highest level, moved by r²SCAN's step from its k-point to the true top, and the gap of 0.6 eV is HSE06's by our DFT code. These values leave out spin–orbit coupling, which narrows the ground state's gap by 0.17 eV.", "As the Fermi level rises through the gap, the defect's charge goes from 0 to −1. (0/−1) is shallow: no deeper state of its hole was found, and a hydrogen-like model with a calculated band mass of 0.44 free-electron masses binds it by roughly 0.017 eV. No positive state was found to be stable in the gap.", "Counting from the valence-band top, the study from r²SCAN+rVV10's energies, in the same gap, has (0/−1) shallow, about 0.017 eV from the valence-band top by a hydrogen-like model.", "At a charge of −1, it has 2 Y at 2.30 Å and 2 La at 2.51 Å, where Te had 2 Y at 2.98 Å and 2 La at 3.19 Å, and lies 0.3 Å off the site, and 2 Y atoms have moved 0.8 Å towards the defect's site.", "Much of the conduction-band bottom lies on La, whose 4f levels r²SCAN+rVV10 misplaces, so the defect's levels are less sure than usual.", "The remaining notes are on the crystal's structure and ground state.", "In r²SCAN+rVV10, a gap as narrow as this crystal's is often half the real one, or less."], "on_the_method": {"known_error": "Only two deep acceptors' levels were checked, which were 0.06 and 0.13 eV deeper than measured."}}, "run_times": {"this_property": ["Our DFT code, r²SCAN single point, 2 runs (10 atoms): 12 s (48 k-points) and 18 s (108 k-points) on 4 vCPUs (AMD EPYC).", "Our DFT code, r²SCAN single point with band energies (10 atoms, 80 k-points, bands at 102 k-points): 14 s on 16 vCPUs (AMD EPYC).", "Our DFT code, r²SCAN single point with band energies (10 atoms, 80 k-points, bands at 19 k-points): 16 s on 4 vCPUs (AMD EPYC).", "Our DFT code, HSE06 single point with band energies (10 atoms, 48 k-points, bands at 1 k-point): 4.0 min on 16 vCPUs (AMD EPYC).", "Our DFT code, r²SCAN single point with band energies (10 atoms, 81 k-points, bands at 4 k-points): 12 s on 4 vCPUs (AMD EPYC).", "Our DFT code, r²SCAN DFPT Γ-point phonons, permittivity and Born charges with their ground state (10 atoms, 108 k-points, further k-points of its own for the field's response): 1.9 min on 16 vCPUs (AMD EPYC).", "pydefect, finite-size charge corrections, 11 runs: 2 to 4 s each on 4 vCPUs, summing to 30 s.", "Its runs, timed or not, include those on the perfect crystal, and the semilocal search for the defect's structures."]}}